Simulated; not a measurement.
{"formula": "K6OSe2", "space_group": "P-3m1", "property": "relaxed structure and formation energy", "method": {"name": "r²SCAN+rVV10", "program": "dft"}, "notes": ["A learned potential took the relaxation's first steps, and DFT finished it. No distortion of lower symmetry was looked for, except any that an order of spins or orbitals brings, so the crystal may be unstable against one.", "The hull is built from a list of measured and predicted phases of these elements, in the same method. Most of those were relaxed by a learned potential and then loosely by DFT, which in a few left the potential's cell as it was.", "The formation energy is relative to bcc K, O₂ molecules and trigonal Se.", "Our list of phases has no other structure of this formula, so none was compared.", "The gap in r²SCAN+rVV10 is typically 20 to 30% too narrow, by our tests."], "structure": {"cell": {"a": 7.262, "c": 5.489}, "sites": [["K", "6i", 0.1758, 0.8242, 0.2313], ["O", "1a", 0, 0, 0], ["Se", "2d", "1/3", "2/3", 0.7387]], "relaxed_in": "r²SCAN+rVV10", "before_relaxation": {"source": "a calculated one from the Alexandria database", "space_group": "P-3m1", "cell": {"a": 7.465, "c": 5.577}, "sites": [["K", "6i", 0.175, 0.825, 0.2292], ["O", "1a", 0, 0, 0], ["Se", "2d", "1/3", "2/3", 0.7383]]}}, "values": {"formation_energy_eV_per_atom": -1.269, "energy_above_hull_meV_per_atom": 0, "cohesive_energy_eV_per_atom": 2.8, "band_gap_eV": 2.11, "gap_is_direct": true, "least_direct_gap_eV": 2.11, "density_g_per_cm3": 2.71, "volume_Å3_per_atom": 27.86, "magnetic_order": "none", "dimensions_of_bonding": 3, "is_polar": false, "nearest_neighbours_Å": {"K–O": 2.55, "K–Se": 3.35}, "neighbours": {"K": "1 O at 2.55 Å, 4 Se (1 at 3.35, 1 at 3.42 and 2 at 3.64 Å) and 4 K (2 at 3.37 and 2 at 3.43 Å)", "O": "6 K at 2.55 Å [OK₆ octahedron, angles 83 to 97°]", "Se": "12 K (3 at 3.35, 3 at 3.42 and 6 at 3.64 Å) [SeK₁₂ anticuboctahedron]"}, "lowest_mixture_of_other_formulas": [{"formula": "K2Se", "space_group": "Fm-3m", "share_of_atoms": 0.667, "formation_energy_eV_per_atom": -1.292, "structure_is_from": "the Materials Project"}, {"formula": "K2O", "space_group": "Fm-3m", "share_of_atoms": 0.333, "formation_energy_eV_per_atom": -1.214, "structure_is_from": "the Materials Project"}], "energy_above_that_mixture_meV_per_atom": -3}, "notes_on_the_results": {"notes": ["The relaxed crystal is itself among the listed phases, one from Alexandria.", "No moments survive from a start with parallel spins.", "The band gap is direct, at Γ."], "on_the_method": {"known_error": "On compounds with a large volume per atom in our tests, it missed measured formation enthalpies by 0.06 eV per atom and volumes by 1.7% on average. Its competing phases and elements may have used any of our builds. Put on one zero, their energies agreed within 0.13 meV per atom in nine of ten, but about one magnetic run in fifty ended in another state."}}, "run_times": {"relaxation_and_ground_state": ["The learned potential PET-MAD, first guess at the structure, which DFT may not use (9 atoms): 18 s on 4 vCPUs (AMD EPYC).", "r²SCAN+rVV10 single point, 2 runs (9 atoms): 18 s (175 k-points) and 19 s (48 k-points, spin-polarised) on 4 vCPUs (Intel Xeon).", "r²SCAN+rVV10 relaxation (9 atoms, 48 k-points, 5 steps): 10 s on 4 vCPUs (AMD EPYC).", "r²SCAN+rVV10 single point with band energies, 2 runs (9 atoms, 60 k-points): 5 s (bands at 3 k-points) and 15 s (bands at 54 k-points) on 4 vCPUs.", "Together these used 5.7 vCPU-minutes."]}}